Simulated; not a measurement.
{"formula": "Sc2TiPtN", "space_group": "P4/mmm", "property": "Bader charges", "method": {"name": "r²SCAN, with Bader's analysis of the density", "program": "our DFT code", "known_error": "In our tests on over 100 crystals, our DFT code's and VASP's mean charges of an element differed by 0.01 e in the median, and by about 0.3 e at most, in perchlorates, where our DFT code's match a calculation with all the electrons."}, "notes": ["A Bader charge is not an oxidation state: in a salt it's usually smaller, and in an alloy it also counts how the atoms share the space.", "Our own script averages the atoms' charges, and gives any maximum of the density on a bond between two like atoms of a non-metal or metalloid to those atoms.", "Electrons between the atoms, as in an electride, count as an atom's unless the density has a maximum there.", "The values leave out spin–orbit coupling."], "caution": "The crystal's structure or ground state is in some doubt; see the notes after the results.", "structure": {"cell": {"a": 4.389, "c": 4.012}, "sites": [["Sc", "2e", 0, 0.5, 0.5], ["Ti", "1a", 0, 0, 0], ["Pt", "1c", 0.5, 0.5, 0], ["N", "1b", 0, 0, 0.5]], "relaxed_in": "r²SCAN", "starting_structure": "a calculated one from the Alexandria database"}, "values": {"mean_charges_e": {"Sc": 1.64, "Ti": 1.43, "Pt": -2.73, "N": -1.97}, "mean_basin_volumes_Å3": {"Sc": 10.3, "Ti": 10.9, "Pt": 33.4, "N": 12.4}}, "ground_state": {"method": "r²SCAN", "program": "our DFT code", "energy_above_hull_meV_per_atom": 105, "magnetic_order": "antiferromagnetic"}, "notes_on_the_results": {"notes": ["The remaining notes are on the crystal's structure and ground state.", "Only some starts reach its moments, and DFT often gives such a metal moments that the real one lacks, so this one's may not be real."]}, "run_times": {"this_property": ["Our DFT code, r²SCAN single point with Bader charges (10 atoms, 576 k-points, spin-polarised): 25 s on 16 vCPUs (Intel Xeon)."]}}